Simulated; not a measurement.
{"what": "the Si 2p XPS line, atom by atom", "series": ["the Si 2p line in this stack, by the atom's bonds and depth, with typical atoms of the commonest and the most unlike bondings", "the Si 2p line of a film, from that of the Si beside it, by the film", "the Si 2p line of Si in each bonding at an interface, from that of the Si there, by the stack"], "stack": "Si₄O₅N₂ on Si(001)", "model": "The clean cell has 236 atoms and is 11.5 × 11.5 Å in the plane. It repeats 18 Å of Si and 11 Å of amorphous Si₄O₅N₂, with no vacuum. In the plane the Si has r²SCAN's lattice constant (a = 5.444 Å). The film is one small, fully bonded network of about 2.4 g/cm³, which stands in for the glass. The channel's atoms with one, two and three bonds to O or N number 4, 4 and 1 at interface 1, and 4, 5 and 3 at interface 2. The cell is one of 48 networks that were annealed by switching bonds under a model of springs, with six H atoms on chosen sorts of site. The learned potential PET-MAD relaxed the lowest, and r²SCAN chose among eight for a low energy, a clean gap, a small field in the channel and a usual density. The cell was aged until 47 anneals and pushes with PET-MAD proposed nothing that r²SCAN put 0.01 eV lower. r²SCAN then relaxed its atoms and its period. A real interface has many local structures, and this is only one.", "method": "XPS binding energies by ΔSCF in VASP 6.6.1, with plane waves to 420 eV and PAW potentials, in the screened hybrid HSE06, the meta-GGA r²SCAN and the GGA PBEsol, each self-consistent. A binding energy is the total energy with one core electron taken from one atom, less the ground state's, with the atoms held. The valence electrons relax about the hole. The hole is spherical and has no spin, and the other core electrons are frozen, so there are no multiplets, spin–orbit splittings, satellites or widths. The structures were relaxed beforehand in our DFT code's HSE06. The runs have the one k-point (¼, ¼, ¼). The electron leaves the cell, and the hole's periodic images are removed by this study's own solution of Komsa and Pasquarello's model, with the layers' calculated optical permittivities. That leaves a lone hole at its nearest interface, with the thick layer on each side going on for ever, and with any layer of under 8.5 Å between them as it is. No layer has free carriers. The PAW files are H, N, O and Si_GW. VASP's warning from BRMIX comes once, as a charged cell's run starts from neutral atoms' densities, and is harmless there. Where mixing didn't settle, a run went on by direct minimisation, and any error from FEXCP is that first try's.", "known_errors": "Against measurements, this study's HSE06 values (r²SCAN's at metals) were off on average by 0.32 eV (28.4%) in 55 shifts of atoms at interfaces or defects (with the right sign in 50 of the 51 of 0.3 eV or more), 0.33 eV (12.1%) in 16 shifts between layers (with the right sign in 16 of the 16 of 0.3 eV or more) and 0.42 eV (42% of a typical shift of 1 eV) in 38 lines counted from another element's or from a metal's Fermi level. Our marks are 25% with nine right signs in ten for each of the first two groups, and 0.5 eV for the third. By those, the first misses. Without GeO₂'s values, whose miss led us to change Ge's PAW file, the first group was 0.29 eV (26.6%) off, and the first misses. 49 more measured values have no calculated one. A measured peak's assignment to a bonding is itself often inferred, and some were measured on another shell, as Ga's and Ge's 3d. Of the shifts in the first two groups, Si's 36 were 0.20 eV (10.8%) off. As a test of the frozen core, HSE06's shifts between gas molecules were set against all-electron ΔSCF in PySCF: Si 2p was, on average over 5 shifts, 0.26 eV (12%) too large. In r²SCAN, a cell of twice the area moved six shifts in three clean stacks by up to 0.04 eV (4% of a shift of 1 eV), and a 4 × 4 mesh of k-points by up to 0.01. A shift between two layers includes this model's interface dipole. Its error can only be judged from the band offsets, which have the functional's own error too.", "conventions": "A shift is positive where the binding energy is higher, and counts from a layer's mean line in the clean stack: Si 2p from that of the Si. A mean line is that of the layer's regular inner atoms, with their mean initial state and the mean screening of up to three of them. A shift's initial-state part is that of the core's Kohn–Sham level in the ground state, and its final-state part is the rest, which comes from how the hole is screened. Each binding energy is calculated as a difference from the same line in a gas, and put on an absolute scale by the measured Si 2p at 107.3 eV in SiH₄ (as given in Ozaki, arXiv:1607.05544, 2016). A shift uses no measured value. The valence edge of Si is its bulk's, at the layer's middle in the clean stack, in each functional's own bands, and a crystal's includes spin–orbit coupling. Its distance from this cell's last filled level is our DFT code's, with r²SCAN's for PBEsol. A measurement from the Fermi level is higher by that level's height over the edge. An IAO charge is an atom's charge in our DFT code's intrinsic atomic orbitals, in HSE06, without the hole. Atoms keep their numbers in the clean stack. A depth counts from the plane that divides two layers, which an interface's own atoms can lie on either side of. Both interfaces are Si(001) under Si₄O₅N₂.", "mean_lines": [{"line": "Si 2p", "layer": "Si", "inner_atoms": 81, "of_which_a_hole_counts_in_the_mean": 1, "shift_eV": "the zero", "Si 2p binding energy from the valence edge of Si, eV": {"HSE06": 99.16, "r²SCAN": 99.3, "PBEsol": 99.62}, "standard_deviation_of_their_initial_state_shifts_in_PBEsol_eV": 0.12, "slope_of_the_layer's_initial_state_shifts_along_z_in_PBEsol_eV_per_nm": 0.03, "part of the line that is screening by the other layers, in the continuum model, eV": 0.02}, {"line": "Si 2p", "layer": "amorphous Si₄O₅N₂", "inner_atoms": 14, "of_which_a_hole_counts_in_the_mean": 3, "shift_eV": {"HSE06": 3.64, "r²SCAN": 3.76, "PBEsol": 3.39}, "Si 2p binding energy from the valence edge of Si, eV": {"HSE06": 102.8, "r²SCAN": 103.06, "PBEsol": 103.01}, "standard_deviation_of_their_initial_state_shifts_in_PBEsol_eV": 0.24, "slope_of_the_layer's_initial_state_shifts_along_z_in_PBEsol_eV_per_nm": -0.26, "part of the line that is screening by the other layers, in the continuum model, eV": -0.2}], "atoms_with_a_hole": [{"atom": "Si103", "place": "2.2 Å into the Si from interface 1", "bonds_angstrom": {"Si112": 2.318, "Si91": 2.361, "Si93": 2.377, "Si117": 2.379}, "iao_charge": -0.1, "Si 2p shift, eV": {"HSE06": -0.01, "r²SCAN": -0.02, "PBEsol": -0.03}, "parts_of_PBEsol's_shift_eV": {"initial_state": -0.11, "final_state": 0.08}}, {"atom": "Si108", "place": "1.9 Å into the Si from interface 1", "bonds_angstrom": {"Si113": 2.401, "Si99": 2.418, "Si96": 2.456, "Si117": 2.502}, "iao_charge": -0.12, "Si 2p shift, eV": {"HSE06": 0.36, "r²SCAN": 0.32, "PBEsol": 0.29}, "parts_of_PBEsol's_shift_eV": {"initial_state": 0.3, "final_state": -0.01}}, {"atom": "Si116", "place": "1.2 Å into the Si from interface 1", "bonds_angstrom": {"N131": 1.75, "N136": 1.782, "Si101": 2.322, "Si107": 2.334}, "iao_charge": 0.85, "Si 2p shift, eV": {"HSE06": 1.26, "r²SCAN": 1.3, "PBEsol": 1.15}, "parts_of_PBEsol's_shift_eV": {"initial_state": 0.64, "final_state": 0.51}}, {"atom": "Si110", "place": "1.1 Å into the Si from interface 1", "bonds_angstrom": {"O224": 1.648, "Si101": 2.339, "Si102": 2.379, "Si109": 2.507}, "iao_charge": 0.55, "Si 2p shift, eV": {"HSE06": 1.04, "r²SCAN": 1.05, "PBEsol": 0.93}, "parts_of_PBEsol's_shift_eV": {"initial_state": 0.66, "final_state": 0.27}}, {"atom": "Si113", "place": "0.7 Å into the Si from interface 1", "bonds_angstrom": {"O207": 1.672, "N125": 1.777, "Si104": 2.374, "Si108": 2.401}, "iao_charge": 0.94, "Si 2p shift, eV": {"HSE06": 1.86, "r²SCAN": 1.89, "PBEsol": 1.67}, "parts_of_PBEsol's_shift_eV": {"initial_state": 1.12, "final_state": 0.55}}, {"atom": "Si117", "place": "0.5 Å into the Si from interface 1", "bonds_angstrom": {"O187": 1.622, "O213": 1.662, "Si103": 2.379, "Si108": 2.502}, "iao_charge": 1.08, "Si 2p shift, eV": {"HSE06": 2.22, "r²SCAN": 2.23, "PBEsol": 1.97}, "parts_of_PBEsol's_shift_eV": {"initial_state": 1.4, "final_state": 0.57}}, {"atom": "Si182", "place": "0.6 Å into the amorphous Si₄O₅N₂ from interface 1", "bonds_angstrom": {"O188": 1.609, "O205": 1.623, "O199": 1.635, "N125": 1.778}, "iao_charge": 1.71, "Si 2p shift, eV": {"HSE06": 3.37, "r²SCAN": 3.47, "PBEsol": 3.09}, "parts_of_PBEsol's_shift_eV": {"initial_state": 1.58, "final_state": 1.51}}, {"atom": "Si178", "place": "1.0 Å into the amorphous Si₄O₅N₂ from interface 1", "bonds_angstrom": {"O231": 1.619, "N136": 1.691, "N128": 1.692, "N131": 1.712}, "iao_charge": 1.58, "Si 2p shift, eV": {"HSE06": 2.31, "r²SCAN": 2.43, "PBEsol": 2.13}, "parts_of_PBEsol's_shift_eV": {"initial_state": 0.74, "final_state": 1.39}}, {"atom": "Si118", "place": "1.4 Å into the amorphous Si₄O₅N₂ from interface 1", "bonds_angstrom": {"N139": 1.733, "N129": 1.783, "N134": 1.831, "Si112": 2.35}, "iao_charge": 1.19, "Si 2p shift, eV": {"HSE06": 2.53, "r²SCAN": 2.57, "PBEsol": 2.32}, "parts_of_PBEsol's_shift_eV": {"initial_state": 1.38, "final_state": 0.94}}, {"atom": "Si149", "place": "1.9 Å into the amorphous Si₄O₅N₂ from interface 1", "bonds_angstrom": {"H150": 1.465, "O197": 1.624, "N126": 1.738, "N128": 1.777}, "iao_charge": 1.38, "Si 2p shift, eV": {"HSE06": 2.69, "r²SCAN": 2.79, "PBEsol": 2.48}, "parts_of_PBEsol's_shift_eV": {"initial_state": 0.93, "final_state": 1.55}}, {"atom": "Si161", "place": "5.3 Å into the amorphous Si₄O₅N₂ from interface 1", "bonds_angstrom": {"O196": 1.609, "O218": 1.62, "O190": 1.633, "N124": 1.713}, "iao_charge": 1.74, "Si 2p shift, eV": {"HSE06": 3.55, "r²SCAN": 3.66, "PBEsol": 3.3}, "parts_of_PBEsol's_shift_eV": {"initial_state": 1.32, "final_state": 1.98}}, {"atom": "Si173", "place": "5.1 Å into the amorphous Si₄O₅N₂ from interface 2", "bonds_angstrom": {"O204": 1.629, "O235": 1.63, "N143": 1.713, "N135": 1.727}, "iao_charge": 1.66, "Si 2p shift, eV": {"HSE06": 3.29, "r²SCAN": 3.4, "PBEsol": 3.05}, "parts_of_PBEsol's_shift_eV": {"initial_state": 1.18, "final_state": 1.87}}, {"atom": "Si152", "place": "3.9 Å into the amorphous Si₄O₅N₂ from interface 2", "bonds_angstrom": {"O200": 1.608, "O210": 1.608, "O192": 1.612, "O236": 1.619}, "iao_charge": 1.86, "Si 2p shift, eV": {"HSE06": 4.03, "r²SCAN": 4.16, "PBEsol": 3.76}, "parts_of_PBEsol's_shift_eV": {"initial_state": 1.56, "final_state": 2.2}}, {"atom": "Si184", "place": "1.7 Å into the amorphous Si₄O₅N₂ from interface 2", "bonds_angstrom": {"O232": 1.603, "O195": 1.605, "N141": 1.706, "N137": 1.726}, "iao_charge": 1.65, "Si 2p shift, eV": {"HSE06": 2.72, "r²SCAN": 2.84, "PBEsol": 2.5}, "parts_of_PBEsol's_shift_eV": {"initial_state": 0.88, "final_state": 1.62}}, {"atom": "Si162", "place": "0.9 Å into the amorphous Si₄O₅N₂ from interface 2", "bonds_angstrom": {"O221": 1.622, "O234": 1.64, "N123": 1.718, "Si8": 2.321}, "iao_charge": 1.29, "Si 2p shift, eV": {"HSE06": 1.91, "r²SCAN": 1.99, "PBEsol": 1.73}, "parts_of_PBEsol's_shift_eV": {"initial_state": 0.56, "final_state": 1.17}}, {"atom": "Si3", "place": "0.7 Å into the Si from interface 2", "bonds_angstrom": {"O232": 1.604, "O121": 1.616, "O120": 1.628, "Si2": 2.328}, "iao_charge": 1.41, "Si 2p shift, eV": {"HSE06": 1.96, "r²SCAN": 2.05, "PBEsol": 1.78}, "parts_of_PBEsol's_shift_eV": {"initial_state": 0.66, "final_state": 1.12}}, {"atom": "Si2", "place": "1.0 Å into the Si from interface 2", "bonds_angstrom": {"H122": 1.471, "Si3": 2.328, "Si10": 2.329, "Si11": 2.342}, "iao_charge": 0.04, "Si 2p shift, eV": {"HSE06": -0.09, "r²SCAN": -0.06, "PBEsol": -0.11}, "parts_of_PBEsol's_shift_eV": {"initial_state": -0.45, "final_state": 0.34}}, {"atom": "Si58", "place": "8.9 Å into the Si from interface 2", "bonds_angstrom": {"Si66": 2.348, "Si46": 2.354, "Si68": 2.356, "Si48": 2.369}, "iao_charge": 0.0, "Si 2p shift, eV": {"HSE06": -0.02, "r²SCAN": -0.02, "PBEsol": -0.02}, "parts_of_PBEsol's_shift_eV": {"initial_state": -0.02, "final_state": 0.0}}], "agreement_of_the_functionals_on_those_shifts": {"margin": 0.1, "all methods": {"on_each_atom's_sign": {"agree": 15, "disagree": 0, "too_close_to_tell": 3}, "on_each_pair's_order": {"agree": 144, "disagree": 0, "too_close_to_tell": 9}}, "r²SCAN against HSE06": {"on_each_atom's_sign": {"agree": 15, "disagree": 0, "too_close_to_tell": 3}, "on_each_pair's_order": {"agree": 144, "disagree": 0, "too_close_to_tell": 9}, "mean_difference": 0.0594, "mean_absolute_difference_as_percent_of_the_mean_size": 3.3, "mean_absolute_difference_in_changes_between_atoms_as_percent_of_their_mean_size": 4.1}, "PBEsol against HSE06": {"on_each_atom's_sign": {"agree": 15, "disagree": 0, "too_close_to_tell": 3}, "on_each_pair's_order": {"agree": 144, "disagree": 0, "too_close_to_tell": 9}, "mean_difference": -0.166, "mean_absolute_difference_as_percent_of_the_mean_size": 8.5, "mean_absolute_difference_in_changes_between_atoms_as_percent_of_their_mean_size": 6.8}}, "PBEsol's initial-state shifts of all the Si atoms, with no hole": [{"layer": "Si", "bonded_to": "three Si and one H", "atoms": 2, "mean_eV": -0.42, "range_eV": [-0.45, -0.39]}, {"layer": "Si", "bonded_to": "three N and one Si", "atoms": 1, "mean_eV": 1.38}, {"layer": "Si", "bonded_to": "two N and two Si", "atoms": 1, "mean_eV": 0.64}, {"layer": "Si", "bonded_to": "two O, one N and one Si", "atoms": 2, "mean_eV": 0.77, "range_eV": [0.56, 0.98]}, {"layer": "Si", "bonded_to": "two Si, one N and one O", "atoms": 4, "mean_eV": 0.92, "range_eV": [0.77, 1.12]}, {"layer": "Si", "bonded_to": "three Si and one N", "atoms": 1, "mean_eV": -0.31}, {"layer": "Si", "bonded_to": "three O and one Si", "atoms": 1, "mean_eV": 0.66}, {"layer": "Si", "bonded_to": "two O and two Si", "atoms": 4, "mean_eV": 1.16, "range_eV": [0.82, 1.4]}, {"layer": "Si", "bonded_to": "three Si and one O", "atoms": 7, "mean_eV": 0.46, "range_eV": [0.16, 0.89]}, {"layer": "Si", "bonded_to": "four Si", "atoms": 97, "mean_eV": -0.03, "range_eV": [-0.61, 0.44]}, {"layer": "amorphous Si₄O₅N₂", "bonded_to": "two N, one H and one O", "atoms": 2, "mean_eV": 0.97, "range_eV": [0.93, 1.01]}, {"layer": "amorphous Si₄O₅N₂", "bonded_to": "four N", "atoms": 1, "mean_eV": 1.46}, {"layer": "amorphous Si₄O₅N₂", "bonded_to": "three N and one O", "atoms": 3, "mean_eV": 0.85, "range_eV": [0.74, 0.91]}, {"layer": "amorphous Si₄O₅N₂", "bonded_to": "two N and two O", "atoms": 10, "mean_eV": 1.27, "range_eV": [0.88, 1.72]}, {"layer": "amorphous Si₄O₅N₂", "bonded_to": "three O and one N", "atoms": 15, "mean_eV": 1.46, "range_eV": [1.1, 2.07]}, {"layer": "amorphous Si₄O₅N₂", "bonded_to": "four O", "atoms": 3, "mean_eV": 1.64, "range_eV": [1.56, 1.77]}], "median minutes for one hole on 32 CPUs, with each functional starting from the last one's orbitals": {"PBEsol": 3.0, "r²SCAN": 3.5, "HSE06": 14.5}, "run_times": ["single points of the ground state in VASP, in PBEsol, then r²SCAN, then HSE06 (236 atoms): 1,782 s on 32 vCPUs (AMD EPYC).", "single points with a core hole in VASP, in PBEsol, then r²SCAN, then HSE06, 18 runs (236 atoms): 961 to 1,903 s each on 32 vCPUs (AMD EPYC, Intel Xeon)."]}